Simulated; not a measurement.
{"formula": "Y2FeSi", "space_group": "Amm2", "property": "plasma frequency and Fermi velocity", "method": {"name": "r²SCAN", "program": "The DFT code and BoltzTraP2 26.3.1", "known_error": "In our tests on 28 metals, its plasma frequencies missed the measured ones by 13% in the median and were mostly too high, most of all in the magnets Fe and FeSn, at 1.7 and 2.6 times the measured."}, "notes": ["BoltzTraP2 interpolated the bands from 980 irreducible k-points. The sums over the Fermi surface are at 300 K, without spin–orbit coupling. The plasma frequency is Drude's, unscreened. All electrons are taken to have one mean free path λ, which isn't calculated. Correlations that make electrons heavier are left out.", "These are the figures of the magnetic order that is given, and can change much with that order.", "The remaining notes are on the crystal's structure and ground state.", "r²SCAN puts the magnetic metals Cr, Fe and Co too low in energy beside many of their compounds, so one that has been made can seem unstable, most of all where that element is among its competing phases.", "r²SCAN can give a metal moments that are too large, or that the real one lacks, and can choose the wrong order."], "caution": "Some of these results are doubtful; see the notes after them.", "values": {"plasma_frequency_eV": 1.26, "rms_fermi_velocity_1e5_m_per_s": 2.97, "resistivity_times_mean_free_path_1e-16_ohm_m2": 103, "lowest_plasma_frequency_eV": 0.76, "highest_plasma_frequency_eV": 1.63, "resistivity_times_mean_free_path_along_best_axis_1e-16_ohm_m2": 74.1, "resistivity_times_mean_free_path_along_worst_axis_1e-16_ohm_m2": 203, "spin_polarisation_of_current_percent": 73}, "structure": {"cell": {"a": 4.071, "b": 4.027, "c": 10.883}, "sites": [["Y", "2a", 0, 0, 0], ["Y", "2b", 0.5, 0, 0.2854], ["Fe", "2a", 0, 0, 0.7037], ["Si", "2b", 0.5, 0, 0.5761]], "relaxed_in": "r²SCAN", "starting_structure": "a calculated one from the Alexandria database"}, "ground_state": {"method": "r²SCAN", "program": "dft", "energy_above_hull_meV_per_atom": 100, "magnetic_order": "ferromagnetic"}, "notes_on_the_results": {"notes": ["The plasma frequency is 1.63 eV along a, 1.22 along b and 0.76 along c, with a root mean square of 1.26.", "The resistivity times λ is 74.1 × 10⁻¹⁶ Ω m² along a, 94.5 along b and 203 along c, with a harmonic mean of 103.", "The mean plasma frequency is 1.17 eV for the majority spin and 0.46 eV for the minority spin, which add in squares. In these sums the two spins have 0.11 and 0.04 states per eV and atom, with root-mean-square velocities of 3.24 and 2.08 × 10⁵ m/s. With one relaxation time, the current's spin polarisation is 73%, in favour of the majority spin.", "In this method it has few carriers, whose number rests on a slight overlap of the bands, so these figures are only rough."]}, "run_times": {"this_property": ["r²SCAN single point with band energies, 5 runs (4 atoms, 2,304 k-points, spin-polarised): from 13 s (bands at 156 k-points) to 48 s (bands at 320 k-points) on 16 vCPUs, summing to 1.9 min.", "BoltzTraP2, band interpolation and Boltzmann transport, 3 runs (4 atoms, 8 bands): from 3 s (156 irreducible k-points) to 8 s (980 irreducible k-points) on 4 vCPUs (AMD EPYC), summing to 15 s.", "Together these used 31 vCPU-minutes."]}}